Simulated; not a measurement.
{"formula": "MgPtCuAu", "space_group": "Pmmm", "property": "orbital make-up of the electronic states", "method": {"name": "r²SCAN, with Löwdin's projections of the states", "program": "our DFT code", "known_error": "In our tests on 61 crystals, our DFT code and VASP agreed within 0.05 eV on a centre and 1 point on a share nine times in ten, but another choice of orbitals often changes a share by 10 to 60% of itself, and typically moves a centre by 0.1 eV, or by 0.3 for an early metal's d and 0.7 for a metal's p."}, "notes": ["Our DFT code projects the states on free atoms' orbitals, made orthogonal by Löwdin's method, and our own script averages over energy, so counts and shares are approximate.", "A shell's centre is the mean energy of the middle 80% of its filled states, over all its element's atoms, and its marks are the means around their 10% and 90% points. Its count includes its share of the bonds, so a formally empty shell has one too.", "Energies are from the Fermi level, and states are counted down to −12 eV. A shell may have gaps between its marks, so its centre is a mean and needn't be a level. Weight in a distant band can pull a mark far out, and the centre too.", "Densities of states are of both spins, and are converged to about 5%, except beside narrow peaks and in dips. Those at the Fermi level are averaged over about 0.1 eV, so beside a steep edge they take in its tail.", "These states are calculated without spin–orbit coupling, which would split Au 5d and Pt 5d."], "caution": "Some of these results are doubtful; see the notes after them.", "structure": {"cell": {"a": 3.724, "b": 3.975, "c": 4.025}, "sites": [["Mg", "1a", 0, 0, 0], ["Pt", "1f", 0.5, 0.5, 0], ["Cu", "1g", 0, 0.5, 0.5], ["Au", "1d", 0.5, 0, 0.5]], "relaxed_in": "r²SCAN", "starting_structure": "a calculated one from the Alexandria database"}, "values": {"filled_shells": {"Pt 5d": {"electrons_per_atom": 9.3, "centre_eV": -3.24, "lower_mark_eV": -5.7, "upper_mark_eV": -1.6}, "Cu 3d": {"electrons_per_atom": 9.8, "centre_eV": -2.71, "lower_mark_eV": -4.3, "upper_mark_eV": -1.7}, "Au 5d": {"electrons_per_atom": 9.7, "centre_eV": -5.26, "lower_mark_eV": -6.4, "upper_mark_eV": -2.7}}, "states_at_the_fermi_level_per_eV_per_atom": 0.19, "mean_states_per_eV_per_atom_in_ranges_from_the_fermi_level": {"−1.5 to 0 eV": 0.4, "−0.3 to 0 eV": 0.17, "0 to 0.3 eV": 0.2, "0 to 1.5 eV": 0.27}, "shares_at_the_fermi_level_percent": {"Pt 5d": 15, "Cu 3d": 10, "Au 5d": 5, "the rest": 70}, "states_at_the_fermi_level_per_eV_per_atom_of_its_element": {"Pt 5d": 0.11, "Cu 3d": 0.077, "Au 5d": 0.038}}, "ground_state": {"method": "r²SCAN", "program": "our DFT code", "energy_above_hull_meV_per_atom": 2, "magnetic_order": "none"}, "notes_on_the_results": {"notes": ["Within 1.5 eV of the Fermi level the density of states, per eV and atom and averaged over about 0.1 eV, is highest (1.06) at the lower end of that range. Within 1.5 eV of the Fermi level it is lowest (0.17) at −0.10 eV.", "The rest of the states lies in shells that aren't named, such as most elements' outer s, or in no orbital, as between the atoms. At the Fermi level it is so large that the named shells are a poor description. Most metals' empty p shells aren't projected on, so their neighbours' counts and shares take in part of that weight."]}, "run_times": {"this_property": ["Our DFT code, r²SCAN single point with density of states (4 atoms, 810 k-points, 4,896-point k-mesh for the density of states): 33 s on 4 vCPUs (AMD EPYC)."]}}